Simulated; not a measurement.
{"formula": "Rb3CeBr6", "space_group": "P2_1/c", "property": "orbital make-up of the electronic states", "method": {"name": "r²SCAN+U (U = 1 eV on Ce), with Löwdin's projections of the states", "program": "dft", "known_error": "We haven't tested it with a U on an f shell, and without a U another choice of orbitals often changes a share by 10 to 60% of itself, and typically moves a centre by 0.1 eV, or by 0.3 for an early metal's d and 0.7 for a metal's p."}, "notes": ["The DFT code projects the states on free atoms' orbitals, made orthogonal by Löwdin's method, and our own script averages over energy, so counts and shares are approximate.", "A shell's centre is the mean energy of the middle 80% of its filled states, over all its element's atoms, and its marks are the means around their 10% and 90% points. Its count includes its share of the bonds, so a formally empty shell has one too.", "Energies are from the valence-band top, and states are counted down to −12 eV, or −17 for Rb 4p, Ce 5d and Br 4p. A shell may have gaps between its marks, so its centre is a mean and needn't be a level. Weight in a distant band can pull a mark far out, and the centre too.", "The U lowers the filled states of the shell that it acts on and raises the empty ones, so these figures depend on its size.", "The shares of the highest filled and the lowest empty state are means over any states that are degenerate with them. Those within 0.3 eV can differ, since a flatter band nearby can outweigh that state.", "The rest of the states lies in shells that aren't named, such as most elements' outer s, or in no orbital, as between the atoms. Most metals' empty p shells aren't projected on, so their neighbours' counts and shares take in part of that weight.", "The d shell of Ce is wide enough to take in part of the neighbours' states, so its weight in the filled states can be too high.", "These states are calculated without spin–orbit coupling, which would split Br 4p, Ce 4f and Rb 4p.", "The remaining notes are on the crystal's structure and ground state.", "In our tests on UO₂, CeO₂ and CeF₃, the gap in r²SCAN+U was about 1 to 3 eV too narrow (against the measured gaps in Chen and Kaltsoyannis, J. Phys. Chem. C 126, 11426, 2022; Lukens et al., Chemical Science, 2023; and Itoh et al., Journal of Luminescence, 2009).", "r²SCAN+U can choose the wrong magnetic order, or give one to a crystal that really has none."], "caution": "The crystal's structure or ground state is in some doubt; see the notes after the results.", "structure": {"cell": {"a": 8.083, "b": 8.772, "c": 13.874, "beta": 123.23}, "sites": [["Rb", "2a", 0, 0, 0], ["Rb", "4e", 0.2096, 0.0811, 0.7424], ["Ce", "2d", 0.5, 0, 0.5], ["Br", "4e", 0.1517, 0.1746, 0.4454], ["Br", "4e", 0.2585, 0.7215, 0.4223], ["Br", "4e", 0.4032, 0.0597, 0.2677]], "relaxed_in": "r²SCAN+U (U = 1 eV on Ce)", "starting_structure": "a calculated one from the Alexandria database"}, "values": {"filled_shells": {"Rb 4p": {"electrons_per_atom": 6.0, "centre_eV": -10.43, "lower_mark_eV": -10.5, "upper_mark_eV": -10.4}, "Ce 5d": {"electrons_per_atom": 1.6, "centre_eV": null, "lower_mark_eV": null, "upper_mark_eV": -2.4}, "Ce 4f": {"electrons_per_atom": 1.2, "centre_eV": -0.18, "lower_mark_eV": -1.9, "upper_mark_eV": 0.0}, "Br 4p": {"electrons_per_atom": 5.6, "centre_eV": -2.21, "lower_mark_eV": -2.9, "upper_mark_eV": -1.7}}, "shares_within_0.3_eV_of_the_valence_band_top_percent": {"Ce 4f": 100}, "shares_within_0.3_eV_of_the_conduction_band_bottom_percent": {"Ce 4f": 96, "Br 4p": 3, "the rest": 1}, "shares_of_the_highest_filled_state_percent": {"Ce 4f": 100}, "shares_of_the_lowest_empty_state_percent": {"Ce 4f": 96, "Br 4p": 2, "the rest": 1}, "other_spins_edge_below_the_valence_band_top_eV": 1.52, "other_spins_edge_above_the_conduction_band_bottom_eV": 0.86, "top_and_bottom_have_opposite_spins": false}, "ground_state": {"method": "r²SCAN+U", "program": "dft", "energy_above_hull_meV_per_atom": 18, "magnetic_order": "ferromagnetic", "kind_of_order_is_decided_in_this_method": false}, "notes_on_the_results": {"notes": ["Part of Ce 5d lies far down, among the s bands, which pull its lower mark down to −14.1 eV, and can pull its centre too, which comes out at −3.82 eV, so neither is given as a value.", "The highest energy at which Rb 4p holds most of the states is −10.35 eV, and the next band begins 7.15 eV above that.", "The remaining notes are on the crystal's structure and ground state.", "The magnetic order is undecided, since the lowest states are too close to rank with confidence. The spins lie 8.1 Å or more apart and hardly couple, so they would be paramagnetic at all but the lowest temperatures.", "The electrons with a U may settle in several states, and this is the lowest that a search found in this cell."]}, "run_times": {"this_property": ["r²SCAN+U single point with density of states (20 atoms, 3×3×3 k-mesh, 245-point k-mesh for the density of states, spin-polarised): 3.0 min on 16 vCPUs (Intel Xeon)."]}}